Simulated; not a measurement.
{"formula": "AgBi2F12", "space_group": "P-1", "property": "altermagnetism and spin splitting", "method": {"name": "r²SCAN+rVV10", "program": "dft", "known_error": "Its classing of a given order agreed with a second analysis for all 137 antiferromagnets in our tests, so it is as sure as the calculated order and structure."}, "notes": ["The values leave out spin–orbit coupling.", "The remaining notes are on the crystal's structure and ground state.", "Without a U, the gap in r²SCAN+rVV10 of a compound with moments on an open d shell can be several times too narrow.", "r²SCAN+rVV10 can choose the wrong magnetic order, or give one to a crystal that really has none."], "values": {"is_altermagnet": false, "largest_spin_moment_within_a_sphere_μB": 0.6}, "structure": {"cell": {"a": 5.022, "b": 5.487, "c": 8.683, "alpha": 76.92, "beta": 89.77, "gamma": 66.97}, "sites": [["Ag", "1a", 0, 0, 0], ["Bi", "2i", 0.2297, 0.5286, 0.719], ["F", "2i", 0.1843, 0.2378, 0.2784], ["F", "2i", 0.1663, 0.2659, 0.6169], ["F", "2i", 0.1941, 0.2817, 0.9347], ["F", "2i", 0.2968, 0.7497, 0.8711], ["F", "2i", 0.3142, 0.7602, 0.5342], ["F", "2i", 0.3459, 0.7023, 0.2204]], "relaxed_in": "r²SCAN+rVV10", "starting_structure": "a measured one from the Crystallography Open Database"}, "ground_state": {"method": "r²SCAN+rVV10", "program": "dft", "energy_above_hull_meV_per_atom": 0, "magnetic_order": "antiferromagnetic"}, "notes_on_the_results": {"notes": ["In the calculated order, spins are opposed in all of the Ag–Ag pairs at 5.02 Å and in all at 5.49 Å. The real crystal's pattern can be another.", "It isn't an altermagnet, since a translation takes one spin's atoms to the other's, which makes the two spins' bands the same at every k-point. None of the orders that were searched is one.", "The remaining notes are on the crystal's structure and ground state.", "Its volume ends 6% smaller than in the measured structure from which it began. The calculation leaves out thermal and zero-point expansion."]}}